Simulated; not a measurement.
{"formula": "KCuF3", "space_group": "I4/mcm", "property": "a first look at the phonon spectrum and its stability", "method": {"name": "harmonic phonons in a learned potential, starting from the crystal as relaxed in r²SCAN", "program": "the learned potential PET-OMat", "settings": {"potential": "PET-OMat"}, "run_in": "PET-OMat", "by_quantity": ["standard entropy: PET-OMat, harmonic, on a structure that the potential relaxed and DFT didn't, at 298 K", "heat capacity: PET-OMat, harmonic, at constant volume, on a structure that the potential relaxed and DFT didn't, at 298 K", "highest phonon at Γ without LO–TO splitting: PET-OMat, harmonic, on a structure that the potential relaxed and DFT didn't"], "in_general": "The potential, and not DFT, relaxes the crystal. Force constants come from moving each atom in a supercell. A potential has no electric fields or spins, so the LO–TO splitting is missing. In PET-MAD, 14 of 217 non-magnetic crystals known at room temperature have imaginary modes, and nine in ten of the stable ones' entropies lie within 8% of measured ones (CRC Handbook; Robie and Hemingway, 1995). The potential gives the forces, and no DFT is run. Our own scripts relax the crystal, and find the force constants and frequencies at the calculated wavevectors. phonopy interpolates, and the scripts sum over its modes."}, "notes": ["Dispersion: every mode's frequency in cm⁻¹ along three lines from Γ, in the reciprocal axes of the conventional cell, up to the wave that doubles the primitive cell. A point with * is interpolated."], "structure": {"cell": {"a": 5.828, "c": 7.812}, "sites": [["K", "4a", 0, 0, 0.25], ["Cu", "4d", 0, 0.5, 0], ["F", "4b", 0, 0.5, 0.25], ["F", "8h", 0.2287, 0.7287, 0]], "relaxed_in": "r²SCAN", "starting_structure": "a measured one from the Crystallography Open Database"}, "values": {"has_no_imaginary_phonon_by_a_learned_potential": true, "lowest_optical_phonon_at_Γ_(negative_if_imaginary)_by_a_learned_potential_in_cm⁻¹": 60, "highest_phonon_at_Γ_without_the_LO_shift_by_a_learned_potential_in_cm⁻¹": 455, "lowest_phonon_among_the_waves_that_double_the_cell_(negative_if_imaginary)_by_a_learned_potential_in_cm⁻¹": 63, "most_imaginary_phonon_(negative_or_0_if_there_is_none)_by_a_learned_potential_in_cm⁻¹": 0, "top_of_the_phonon_spectrum_by_a_learned_potential_in_cm⁻¹": 459, "mean_phonon_frequency_by_a_learned_potential_in_cm⁻¹": 199, "ratio_of_the_lowest_phonon_gap's_upper_edge_to_its_lower_(1_if_there_is_no_gap)_by_a_learned_potential": 1.04, "zero-point_energy_by_a_learned_potential_in_meV_per_atom": 37.0, "vibrational_entropy_at_298_K_by_a_learned_potential_in_J/(K·mol_of_atoms)": 30.9, "harmonic_heat_capacity_at_298_K_by_a_learned_potential_in_J/(K·mol_of_atoms)": 22.7}, "notes_on_the_results": {"notes": ["Harmonic phonons in the learned potential PET-OMat, which learned PBE, from moving each atom in a supercell at least 11 Å across. The potential itself relaxed the crystal, to 13.90 Å³ per atom, and every value here is for that structure, which DFT didn't relax. The potential has no electric fields, so a polar insulator's LO–TO splitting is missing, and the top of its spectrum may be too low. PET-OMat takes no spins as input, and learned mostly from parallel ones.", "Stability: no mode is imaginary at the wavevectors that were calculated, and the interpolation finds none between them, though it can miss a weak instability to a uniform strain.", "At Γ the optical modes are at 60 (×2), 70, 118, 119 (×2), 120 (×2), 125, 153 (×2), 171, 183 (×2), 196, 210, 226 (×2), 226, 234 (×2), 262, 267, 425, 431 and 455 (×2) cm⁻¹. The whole spectrum's top is 459 cm⁻¹.", "On the zone's boundary, where a wave doubles the cell, the lowest mode at each point is 63 cm⁻¹ at q = (1/2, 1/2, 0), 68 cm⁻¹ at q = (1/2, 0, 1/2) and 73 cm⁻¹ at q = (0, 0, 1). The softest has 100% of its kinetic energy on F. F moves furthest. Here q is in the reciprocal axes of the conventional cell.", "Branches, with each element's share of their kinetic energy: 28 from 0 to 431 cm⁻¹ (59% F, 21% K, 19% Cu); 2 from 447 to 459 cm⁻¹ (70% F, 30% Cu). The gap between them is 16 cm⁻¹ wide, and the frequency of its upper edge is 1.04 times that of its lower edge.", "The mean frequency is 199 cm⁻¹. By element it is 114 for K, 203 for Cu and 226 for F. At 298 K the root-mean-square displacement along one axis, averaged over all directions, is 0.138 Å for K, 0.098 Å for Cu and 0.141 Å for F.", "The zero-point energy is 37.0 meV per atom, and the vibrational free energy, with it, is −11 meV per atom at 298 K, −136 at 600 K and −361 at 1000 K. At 298 K the entropy is 30.9 and the heat capacity at constant volume 22.7 J/(K·mol of atoms), which is 91% of 3R. These leave out anharmonicity, thermal expansion and any part of the electrons or spins.", "Along (ζ, 0, 0), ζ = 0: 0 (×3), 60 (×2), 70, 118, 119 (×2), 120 (×2), 125, 153 (×2), 171, 183 (×2), 196, 210, 226 (×2), 226, 234 (×2), 262, 267, 425, 431, 455 (×2); ζ = 1/2*: 48, 69, 95, 96, 98, 100, 108, 109, 112, 114, 122, 127, 140, 156, 164, 173, 194, 206, 210, 212, 221, 223, 233, 268, 291, 351, 364, 429, 447, 456; ζ = 1: 73, 91 (×2), 98 (×2), 99, 101 (×2), 110, 135 (×2), 142, 153 (×2), 179, 196 (×2), 201 (×2), 206, 226 (×2), 227, 259, 306, 310, 379, 427, 455 (×2).", "Along (ζ, ζ, 0), ζ = 0: as above; ζ = 1/4*: 48, 49, 61, 73, 97, 101, 110, 113, 113, 118, 118, 135, 139, 157, 172, 172, 181, 209, 215, 215, 222, 224, 230, 240, 277, 326, 394, 430, 454, 455; ζ = 1/2: 63, 84, 85, 97, 98, 99, 101, 114, 116, 135, 140, 141, 151, 154, 155, 176, 184, 196, 210, 212, 218, 222, 246, 256, 283, 331, 383, 429, 455, 459.", "Along (0, 0, ζ), ζ = 0: as above; ζ = 1/2*: 63 (×2), 73, 98 (×2), 105, 111 (×2), 112 (×2), 113, 144, 151, 155 (×2), 188 (×2), 218 (×2), 219, 221, 232 (×2), 261, 271, 314, 383, 430, 457 (×2); ζ = 1: 73, 91 (×2), 98 (×2), 99, 101 (×2), 110, 135 (×2), 142, 153 (×2), 179, 196 (×2), 201 (×2), 206, 226 (×2), 227, 259, 306, 310, 379, 427, 455 (×2)."]}, "run_times": {"this_calculation": ["The learned potential PET-OMat, relaxation, and finite-displacement phonons in a supercell (80 atoms, 60 displacements): 19 s on 4 vCPUs (AMD EPYC).", "phonopy, phonon spectrum and thermal properties from given force constants (10 atoms): 2 s on 4 vCPUs (AMD EPYC).", "phonopy, phonon dispersion from given force constants (10 atoms): 1 s on 4 vCPUs (AMD EPYC).", "Together these used 88 vCPU-seconds."]}}